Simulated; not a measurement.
{"formula": "Sr2PaScSb4", "space_group": "P2/m", "property": "refractive index and optical absorption", "method": {"name": "r²SCAN+rVV10 by independent particles, moved to HSE06's gap, without excitons, local fields, phonons or spin–orbit coupling", "program": "dft", "known_error": "In our tests on 54 crystals with direct gaps over 1.2 eV, it missed the refractive index measured below the gap by 3% on average, while Abbe numbers were about a quarter too high, and absorption near the edge was often only half the measured."}, "notes": ["If p, d or f levels of Pa and Sb form a band edge, spin–orbit coupling mixes them, which can brighten a weak or forbidden transition, though not one that parity forbids, and can shrink the spread between polarisations. r²SCAN+rVV10 misplaces the f levels of Pa, so the transitions from or to them are unreliable.", "The onsets share the error of HSE06's gap. In our three tests on gaps that end in an empty f level, HSE06 without spin–orbit coupling lay 0 to 1.1 eV above the measured optical gap.", "The remaining notes are on the crystal's structure and ground state.", "Few compounds of Pa have been made, so a missing competing phase is likelier than usual.", "The ground state's two gaps alone don't show whether spin–orbit coupling has inverted the bands.", "With spin–orbit coupling a gap in r²SCAN+rVV10 is usually too narrow, unless the bands are inverted, so it needn't be nearer the real one than the gap without."], "caution": "Some of these results are doubtful; see the notes after them.", "structure": {"cell": {"a": 7.614, "b": 4.474, "c": 7.934, "beta": 108.94}, "sites": [["Sr", "1a", 0, 0, 0], ["Sr", "1e", 0.5, 0.5, 0], ["Pa", "1f", 0, 0.5, 0.5], ["Sc", "1g", 0.5, 0, 0.5], ["Sb", "2m", 0.2436, 0, 0.7187], ["Sb", "2n", 0.264, 0.5, 0.2853]], "relaxed_in": "r²SCAN+rVV10", "starting_structure": "a calculated one from the Alexandria database"}, "values": {"refractive_index_at_long_wavelengths": 4.0, "electronic_permittivity": 16.0, "refractive_index_at_589_nm": 3.33, "refractive_index_at_589_nm_by_polarisation": {"at 9° from a": 3.21, "along b": 3.5, "nearly perpendicular to the ab plane": 3.36}, "birefringence_at_long_wavelengths": 0.495, "birefringence_at_589_nm": 0.291, "abbe_number": null, "onset_of_direct_absorption_at_1_per_μm_eV": 0.84, "onset_above_band_gap_eV": 0.39, "onset_of_direct_absorption_at_10_per_μm_eV": 1.15, "direct_absorption_at_589_nm_per_μm": 44, "efficiency_of_an_ideal_solar_cell_0.5_μm_thick_by_direct_absorption_percent": 10.8}, "ground_state": {"method": "r²SCAN+rVV10", "program": "dft", "energy_above_hull_meV_per_atom": 21, "magnetic_order": "none"}, "notes_on_the_results": {"notes": ["Every transition is moved up by 0.04 eV, which makes the least direct gap 0.45 eV, as in HSE06. That is also its band gap.", "The transition across r²SCAN+rVV10's least direct gap, at Γ, is weak: its Kane energy 2|p|²/m is 0.21 eV, as a mean over polarisations. That is summed over the 2 transitions within about 0.03 eV of the lowest. The first transition at that point whose mean Kane energy is 1 eV or more lies 0.79 eV higher.", "Direct absorption that is under 1 per μm, but can still matter in a thick piece, begins at the least direct gap of 0.45 eV.", "Some polarisation reaches 1 per μm at 0.54 eV, and at 1.00 eV all of them do, a spread of 0.46 eV. The first polarisation lies at 48° from c and the last at 8° from c, 57° apart. In between, the strongest absorption falls back to 2.0 per μm, at 0.82 eV.", "Up to 7 eV, the mean ε₂, smoothed by 0.1 eV, has peaks of 19 at 1.7 eV and 9.1 at 4.5 eV.", "Light of 589 nm lies above the direct gap, so the index there is the real part of a complex one, which we haven't tested and which can change fast with the wavelength. The mean index doesn't rise from 656 nm to 486, where it is 3.50 and 2.42, so it has no Abbe number.", "Sunlight (AM1.5G) offers 66.8 mA/cm² above the band gap of 0.45 eV, of which a film 500 nm thick on a mirror, with no reflection at its front, absorbs 59.5. With only the radiative loss of a perfect absorber with that gap, a film's efficiency would be 10.8%.", "Spin–orbit coupling, which is left out, narrows the least direct gap by 0.15 eV, and may move the onsets by as much. A solar cell's efficiency could be far from this one.", "Spin–orbit coupling may invert these bands, which would make this spectrum's edge false.", "The remaining notes are on the crystal's structure and ground state.", "In r²SCAN+rVV10, a gap as narrow as this crystal's is often half the real one, or less."]}, "run_times": {"this_property": ["HSE06 single point with band energies (8 atoms, 54 k-points, bands at 8 k-points): 4.3 min on 16 vCPUs (Intel Xeon).", "r²SCAN+rVV10 single point with independent-particle optics (8 atoms, 140 k-points, 70-point k-mesh for the optics, 124 bands, k·p interpolation between the k-points): 1.8 min on 4 vCPUs (Intel Xeon).", "r²SCAN+rVV10 single point with independent-particle optics (8 atoms, 140 k-points, 1 k-point for the optics, 39 empty bands): 71 s on 4 vCPUs (Intel Xeon).", "Together these used 81 vCPU-minutes."]}}